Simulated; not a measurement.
{"formula": "Ga2Ti7O6", "space_group": "C2/m", "property": "electric field gradients and quadrupole couplings", "method": {"name": "r²SCAN", "program": "dft", "known_error": "In our tests on 74 crystals, 83 quadrupole couplings of various elements lay typically 10% from the measured ones, and within 25% four times in five, though small ones can be far off."}, "notes": ["The gradients are for atoms at rest. Vzz is the tensor's principal value of largest size. A coupling is the size of eQVzz/h, for the isotope's tabulated quadrupole moment Q (Stone, IAEA, INDC(NDS)-0833, 2021). A site's number counts its element's sites in the structure's order."], "caution": "Some of these results are doubtful; see the notes after them.", "values": {"sites": {"Ga": {"Vzz_1e21_V_per_m2": 7.98, "asymmetry": 0.88, "Vzz_axis": "along b", "isotope": "69Ga", "quadrupole_coupling_size_MHz": 33.0, "highest_NQR_line_MHz": 18.5}, "Ti1": {"Vzz_1e21_V_per_m2": -0.89, "asymmetry": 0.56, "isotope": "49Ti", "quadrupole_coupling_size_MHz": 5.31, "highest_NQR_line_MHz": 1.1}, "Ti2": {"Vzz_1e21_V_per_m2": -1.34, "asymmetry": 0.63, "isotope": "49Ti", "quadrupole_coupling_size_MHz": 8.0, "highest_NQR_line_MHz": 1.64}, "Ti3": {"Vzz_1e21_V_per_m2": 1.98, "asymmetry": 0.38, "isotope": "49Ti", "quadrupole_coupling_size_MHz": 11.8, "highest_NQR_line_MHz": 2.5}, "Ti4": {"Vzz_1e21_V_per_m2": -3.07, "asymmetry": 0.65, "isotope": "49Ti", "quadrupole_coupling_size_MHz": 18.3, "highest_NQR_line_MHz": 3.75}, "O1": {"Vzz_1e21_V_per_m2": -2.84, "asymmetry": 0.22, "isotope": "17O", "quadrupole_coupling_size_MHz": 1.76, "highest_NQR_line_MHz": 0.522}, "O2": {"Vzz_1e21_V_per_m2": -0.84, "asymmetry": 0.03, "isotope": "17O", "quadrupole_coupling_size_MHz": 0.519, "highest_NQR_line_MHz": 0.156}, "O3": {"Vzz_1e21_V_per_m2": -0.99, "asymmetry": 0.61, "isotope": "17O", "quadrupole_coupling_size_MHz": 0.61, "highest_NQR_line_MHz": 0.172}}}, "structure": {"cell": {"a": 17.242, "b": 2.964, "c": 7.214, "beta": 105.86}, "sites": [["Ga", "4i", 0.0619, 0, 0.6874], ["Ti", "2a", 0, 0, 0], ["Ti", "4i", 0.2101, 0, 0.6542], ["Ti", "4i", 0.3385, 0, 0.0394], ["Ti", "4i", 0.4259, 0, 0.6195], ["O", "4i", 0.2343, 0, 0.1475], ["O", "4i", 0.3108, 0, 0.5414], ["O", "4i", 0.4193, 0, 0.883]], "relaxed_in": "r²SCAN", "starting_structure": "a calculated one from the Open Quantum Materials Database"}, "ground_state": {"method": "r²SCAN", "program": "dft", "energy_above_hull_meV_per_atom": 0, "magnetic_order": "none"}, "notes_on_the_results": {"notes": ["By Löwdin's projections, Ga's p orbital along the axis of Vzz holds 0.77 electrons, and the two across it 0.96 each on average. These counts move charge from anions to cations, so they compare only between sites with like neighbours, and to about 0.03 electron. So small an imbalance says little about the gradient.", "At Ti1, Ti2, Ti3, Ti4, O1, O2 and O3, a coarser mesh of k-points may change the gradient by up to a quarter, or by 0.04 × 10²¹ V/m² where it is small.", "Where the asymmetry is near 1, Vzz's sign and axis say little."]}, "run_times": {"this_property": ["r²SCAN single point with electric field gradients, 2 runs (15 atoms): 13 s (560 k-points) and 32 s (1,323 k-points) on 16 vCPUs.", "r²SCAN single point (15 atoms, 560 k-points): 17 s on 16 vCPUs (Intel Xeon).", "Together these used 17 vCPU-minutes."]}}